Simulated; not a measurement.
{"formula": "ThNi2H2", "space_group": "P6/mmm", "property": "phonon-limited electrical resistivity", "method": {"name": "Harmonic phonons and their coupling to the electrons by linear response in PBEsol, with spin–orbit coupling, and then the Boltzmann equation, whose result our own script scales to the converged plasma energy", "program": "dft", "known_error": "In our tests on 16 heavy metals it gave 0.6 to 1.3 times the measured resistivities, and typically 0.85 times."}, "notes": ["The mesh of phonons stands for a supercell 13 Å wide. The electrons' smearing of 0.4 eV, with which the phonons were calculated, can hide a weak charge-density wave. For the sums over the Fermi surface, the phonons and their coupling were interpolated onto a much denser mesh.", "The resistivity that is given without an axis is the inverse of the conductivity's mean over directions, the mean free path is a mean too, and the plasma energy a root mean square.", "Spin fluctuations are left out, and if they are strong here they would add to the resistivity.", "In our tests on 19 superconductors, which were without spin–orbit coupling, λ in PBEsol missed the value inferred from experiment by a factor of 1.4 on average.", "It's in PBEsol since we don't run r²SCAN's linear response with spin–orbit coupling."], "caution": "Some of these results are doubtful; see the notes after them.", "structure": {"cell": {"a": 4.325, "c": 3.486}, "sites": [["Th", "1a", 0, 0, 0], ["Ni", "2d", "1/3", "2/3", 0.5], ["H", "2c", "1/3", "2/3", 0]], "relaxed_in": "r²SCAN", "starting_structure": "a calculated one from the Materials Project"}, "values": {"resistivity_300K_microohm_cm": 17, "resistivity_by_axis_300K_microohm_cm": {"a": 23, "c": 11}, "resistivity_rise_300K_percent_per_K": 0.41, "resistivity_77K_microohm_cm": 3.0, "resistivity_of_8nm_wire_along_best_of_three_axes_300K_microohm_cm": 17, "current_weighted_mean_free_path_300K_nm": 6.5, "drude_lifetime_300K_fs": 11, "electronic_thermal_conductivity_by_wiedemann_franz_300K_W_per_m_K": 43, "plasma_energy_eV": 5.1, "plasma_energy_by_axis_eV": {"a": 4.4, "c": 6.2}, "root_mean_square_fermi_speed_1e6_m_per_s": 0.49, "states_of_both_spins_at_fermi_level_per_eV_per_atom": 0.45, "electron_phonon_coupling_lambda": 0.46, "transport_electron_phonon_coupling": 0.45, "phonon_energy_below_which_half_of_the_transport_coupling_lies_meV": 12, "phonon_energy_below_which_half_of_the_resistivity_at_77K_lies_meV": 9.8}, "ground_state": {"method": "r²SCAN", "program": "dft", "energy_above_hull_meV_per_atom": 78, "magnetic_order": "none"}, "notes_on_the_results": {"notes": ["The values aren't for the structure given, but for the one to which it relaxes again in PBEsol without spin–orbit coupling, where its volume is 2.4% smaller.", "In μΩ cm, the resistivity is 1207 times the transport coupling, λ_tr, over the square of the plasma energy in eV, times 0.82 for how fully 300 K excites the phonons, and times 0.98 for the rest: the current favours the states that scatter least, and the bands change within kT of the Fermi level. The rise with temperature and the value at 77 K are by Ziman's formula, which at 77 K lay 10 to 80% above the full Boltzmann equation in our tests.", "The wire is a square one along c, the best of three directions at right angles, whose walls scatter every electron diffusely. Wires in other directions may differ: in our two tests on cubic metals, they gave up to 7% more in NiAl, and about twice as much in ReO₃.", "The mean free path isn't scaled to the converged plasma energy, and its convergence with the mesh for the Fermi surface wasn't checked. With an eighth of the points on the mesh for the Fermi surface, the resistivity comes out within 1%, and the wire's differs by 1%. The full mesh's density of states is within 3% of the converged one. The phonons' own mesh wasn't refined. At q = (0.5, 0, 0) and q = (0.5, 0, 0.5) in the reciprocal axes of the cell that is given, where a distortion would double the primitive cell, the phonons are merely interpolated, so an instability there could be missed."]}, "run_times": {"this_property": ["PBEsol single point, 2 runs (5 atoms): 4 s (189 k-points) and 7 s (2,016 k-points) on 4 vCPUs (Intel Xeon).", "PBEsol relaxation (5 atoms, 891 k-points, 5 steps): 8 s on 4 vCPUs (Intel Xeon).", "PBEsol+SOC DFPT electron–phonon coupling with its ground state, Boltzmann resistivity and Eliashberg equations (5 atoms, 972 k-points, 36-point q-mesh, 18,432-point fine k- and q-mesh): 31 min on 60 vCPUs (AMD EPYC).", "Together these used 31 vCPU-hours."]}}